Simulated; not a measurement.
{"material": "amorphous Ti₅₀Al₃₀Hf₂₀ oxide", "nominal_atomic_percent": {"Al": 10.53, "Hf": 7.02, "O": 64.91, "Ti": 17.54}, "how_its_cells_were_made": "The learned potential PET-MAD-S 1.6 cooled 6 melts of about 98 atoms (starting temperature 3400 to 3800 K) at 74 to 84 K/ps, with its pressure corrected to DFT's, to 45% of their starting temperature, and then to 300 K in a few ps. VASP, in r²SCAN+rVV10 without spin, then relaxed each glass's atoms and volume at 0 K. Springs kept the hot anions from pairing. So fast a quench leaves more disorder than a real glass has, and the composition may really crystallise or unmix.", "cell": "Number 1 of 6. One cell's values scatter about the glass's.", "atoms_in_the_cell": {"Al": 10, "Hf": 7, "O": 63, "Ti": 17}, "structure": {"method": "A learned potential's quench, last relaxed in r²SCAN+rVV10 by our DFT code.", "cubic_cell_side_angstrom": 10.324, "positions_angstrom": {"Al": [[7.74, 6.52, 6.08], [5.25, 6.1, 8.35], [8.23, 2.27, 0.03], [9.59, 3.59, 7.76], [6.32, 0.67, 1.2], [7.19, 0.86, 5.77], [6.11, 0.84, 8.27], [9.63, 4.61, 4.67], [2.14, 7.21, 8.52], [8.77, 2.03, 3.08]], "Hf": [[10.2, 7.29, 2.67], [6.66, 7.57, 0.79], [3.55, 7.36, 2.63], [2.63, 0.25, 7.29], [3.36, 1.8, 1.56], [2.98, 4.57, 0.0], [7.83, 8.47, 8.12]], "O": [[4.32, 6.97, 7.01], [4.34, 8.04, 0.88], [1.82, 8.26, 2.23], [1.05, 3.32, 8.05], [9.0, 0.87, 6.1], [5.52, 3.96, 5.21], [8.97, 7.71, 6.6], [6.61, 9.34, 1.72], [7.37, 9.8, 4.54], [9.98, 6.39, 4.54], [5.97, 6.35, 2.33], [4.45, 0.21, 8.28], [9.37, 5.78, 1.26], [9.97, 3.63, 6.08], [4.44, 0.38, 0.52], [6.38, 2.14, 7.11], [0.89, 9.33, 6.52], [4.1, 5.8, 4.12], [5.3, 1.14, 5.11], [5.07, 4.33, 8.2], [7.87, 5.06, 5.09], [0.96, 4.89, 10.21], [1.96, 3.4, 1.85], [9.16, 2.31, 8.83], [9.25, 9.6, 9.08], [8.19, 7.64, 2.6], [3.4, 9.68, 5.7], [2.71, 0.43, 3.09], [6.56, 7.12, 4.84], [3.33, 2.17, 7.02], [7.51, 2.06, 4.35], [3.78, 2.98, 3.44], [6.81, 6.68, 7.57], [0.14, 8.91, 4.1], [1.43, 4.19, 4.6], [0.63, 7.49, 9.44], [6.8, 1.18, 9.85], [6.94, 10.01, 7.21], [1.11, 5.63, 2.6], [4.64, 3.41, 0.77], [1.47, 0.61, 0.85], [9.45, 3.68, 3.15], [2.63, 8.89, 8.85], [9.17, 5.17, 8.34], [6.04, 8.65, 9.37], [10.1, 9.1, 1.28], [8.26, 7.34, 9.87], [6.44, 4.0, 2.84], [7.87, 1.52, 1.66], [2.22, 7.37, 4.65], [10.0, 2.65, 0.74], [3.17, 4.48, 6.37], [5.27, 1.31, 2.52], [7.45, 3.86, 0.27], [10.17, 0.97, 3.42], [1.43, 1.42, 5.8], [5.78, 5.97, 10.1], [2.63, 2.56, 9.94], [3.41, 5.55, 1.7], [1.1, 0.61, 8.71], [3.33, 6.13, 9.15], [4.81, 8.72, 3.57], [1.56, 6.67, 6.96]], "Ti": [[3.19, 6.26, 5.87], [0.45, 9.41, 9.85], [9.68, 6.1, 9.76], [4.85, 3.26, 6.84], [1.71, 3.23, 6.27], [0.61, 7.71, 5.63], [0.85, 2.17, 9.6], [6.05, 4.55, 1.01], [0.04, 0.27, 5.29], [2.7, 4.44, 3.29], [0.18, 4.29, 1.64], [4.14, 10.29, 4.25], [4.3, 9.25, 9.78], [6.14, 5.43, 4.08], [5.75, 2.54, 3.87], [0.98, 10.07, 2.4], [6.85, 8.53, 3.55]]}}, "density": {"method": "The volume that VASP's r²SCAN+rVV10 gave after the learned potential's quench.", "known_error": "It was 4% from the measured density (root mean square) in 45 oxide glasses and dense films.", "g_per_cm3": 5.04}, "thermal_conductivity": {"method": "Calculated by the harmonic theory of Allen and Feldman, in r²SCAN+rVV10 without spin, by our plane-wave PAW DFT code. That relaxed the cell's atoms again at its volume, to 0.003 eV/Å, and found its force constants by perturbation theory, at 500 eV and Γ. They were interpolated to 4×4×4 wavevectors, with the long-ranged forces of the Born charges. A mode's diffusivity sums its couplings to the others by the heat flux, and we gave that sum's delta function a Gaussian's standard deviation of 1.3 meV, which is four spacings of the lower half of the modes. The modes have Bose–Einstein statistics, and the structure is frozen at every temperature. Anharmonicity, the long free paths of sound waves, any electrons' heat and a film's interfaces are left out.", "known_error": "It usually reads low, and it failed its check on films. For about 55 bulk oxide glasses at room temperature, it gave a median 0.8 of the measured value, and 0.65 to 1.1 for eight in ten. About a quarter of those were measured as diffusivities, which we multiplied by our own heat capacities. For 19 oxide and nitride films the median was 0.8 too, but that range was 0.5 to 1.6, and it predicted the changes between one laboratory's films no better than assuming none. In–Zn and In–Ga–Zn oxides read 0.45 to 0.75, and no oxide of Hf or Zr could be checked. Other temperatures are nearly unchecked, and the cold values can be much lower still, as Si₃N₄'s was at 100 K.", "at_300_k_w_per_m_k": 1.06, "along_x_y_and_z_at_300_k_w_per_m_k": [1.03, 1.08, 1.07], "by_temperature_w_per_m_k": {"100 K": 0.437, "150 K": 0.665, "200 K": 0.839, "250 K": 0.967, "300 K": 1.06, "400 K": 1.18, "500 K": 1.25, "600 K": 1.29}}, "dielectric_response": {"method": "Perturbation theory in r²SCAN+rVV10 by our DFT code, on a shifted 2×2×2 mesh, with the ions' part from the harmonic modes at Γ. One soft mode can dominate that part in a cell.", "known_error": "These weren't themselves checked against measurements. In 356 oxide cells both constants were a median 2% above those of a method in VASP, whose static constant erred by about 25% against measured oxides. That one was 1.6 to 1.8 times too high for five of nine films with much La or Zr, and only 0.4 to 0.6 of the four highest measured constants, those of Nb₂O₅, SrTa₂O₆, LaLuO₃ and a bismuth borate.", "electronic_dielectric_constant": 4.45, "static_dielectric_constant": 17.7, "mean_born_charges_e": {"Al": 3.21, "Hf": 5.21, "O": -2.35, "Ti": 4.67}}, "run_times": ["r²SCAN+rVV10 relaxation, perturbation theory with a field and Allen–Feldman sums in our DFT code (97 atoms): 509 s on 16 vCPUs (AMD EPYC)."]}